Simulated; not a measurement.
{"fragment": "Cl", "formula": "Cl", "covered_by": "I*, 8 in the cell, or 5.2 a nm²", "face": "NbSi₂(10-12)", "about": "Part of a network of reactions for the thermal atomic layer deposition of NbSi2 on itself. The slab was cut from the crystal at rev-vdW-DF2's lattice (a = 4.810, c = 6.607 Å), and is 7.6 Å thick, with its lowest 52% of atoms held and Si outermost. In rev-vdW-DF2 it had the lowest surface energy, by only 1 to 3%, of 24 endings of 6 low-index faces that aren't polar, each in its smallest cell, at chemical potentials midway between those of the film's equilibria with its two neighbouring solids. In rev-vdW-DF2's tests of this slab with Cl, CO and an adatom, a finer k-mesh than the energies' moved an energy of adsorption by up to 0.006 eV (0.5%), a wider cell (where the site was the same) by 0.01 eV (1.0%), and more held layers by 0.03 eV (2.5%), where the percentages are of those energies' mean size.", "method": "Plane-wave PAW DFT in our DFT code. rev-vdW-DF2 made the structures and vibrations, from starts that learned potentials proposed, and r²SCAN+rVV10, optB88-vdW and RPBE are single points on those structures. optB88-vdW is close kin to rev-vdW-DF2, so their agreement shows little. RPBE has no dispersion, so it binds large fragments too weakly, to the slab and to each other. A star marks what is adsorbed. Energies are electronic, with no zero-point energy unless they say so. PET-MAD ran with D3 dispersion. The slab is Nb27Si60, with its lowest 45 atoms held, in a cell of 1.53 nm² by 22.5 Å, with a dipole correction. Its k-mesh is 2×2 shifted for structures and 3×3 shifted for energies, which are extrapolated from a Gaussian smearing of 0.2 eV. Each energy had a search for lower electronic states. rev-vdW-DF2's also tested for a magnet, and the other methods have spin only where it found one. In a bond or a structure the slab's atoms are marked (s) and the layer's (l), and z is from the slab's highest atom under the layer alone. Atoms count as bonded within 1.22 times the sum of their covalent radii plus 0.1 Å, and hollows of different stacking aren't told apart. Wavenumbers are with the slab held still, so by the reduced mass the stretch of a bond to one of its atoms is too low, by up to about half where that atom is much the lighter. The layer is held still too, so the stretch of a heavy atom's bond to one of its light atoms can be several times too low. The layer's copies are spectators, and whatever the equation names is added to them. Every structure has that same count, which stay whole on the slab but are arranged anew, and its energy is taken against the layer alone, as its own search arranged it, which needn't be the lowest way. What is added can squeeze the spectators into the rest of a small cell, which can cost more than on a wide face at this coverage. Only a metal atom that is added, bare or in a complex, may bond to spectators, and not if one of its ligands is their like. Any other bond to one counts as another species, and so as another step. Whether such a layer would form, or last at a process's temperature, isn't tested here.", "the_layer_alone_in_rev-vdW-DF2": {"copies_by_their_bonds": {"I to 1 Nb and 1 Si": 6, "I to 1 Si": 2}}, "known_errors": ["Against 9 binding energies of H, O and small molecules on Ru, Rh and Ir, derived from measurements, the mean absolute error was 0.33 eV (29% of the mean size) in rev-vdW-DF2, 0.49 (43%) in r²SCAN+rVV10, 0.33 (29%) in optB88-vdW and 0.29 (25%) in RPBE. In rev-vdW-DF2, all of them were too strong. RPBE's error is mostly that of NH₃ and two alkanes, which it binds too weakly or not at all. In rev-vdW-DF2, 7 differences between them of over 0.2 eV (0.61 on average) were 25% off, and 100% had the right sign. So rev-vdW-DF2 missed our pass mark (0.2 eV and 25%, with differences under 50% off and 85% right in sign). Trends between faces are barely tested. No measured case had a halogen, a precursor or a large ligand, or was on Mo or a compound.", "That check is of clean faces. Among spectators only two values were checked, water's binding among O on Ru and CO's barrier to burning among O on Rh (with 0.44 of a layer, against the measured 0.5), and the mean absolute error was 0.18 eV (20% of the mean size) in rev-vdW-DF2, 0.33 (37%) in r²SCAN+rVV10, 0.18 (21%) in optB88-vdW and 0.27 (30%) in RPBE. These are too few for a pass.", "A lower arrangement may exist. A fragment that is no step's reactant has seldom had such a start.", "Of 161 random states and tops on covered faces, a search twice as long from another seed found one lower by over 0.1 eV for 29 (18%), by 1.12 eV at most, and only a higher one for 25. It found one for 1 of the 2 that had none.", "In 14 random cases with no spin in the narrower cells, VASP's r²SCAN+rVV10 gave the saddles' heights over their two ends within 0.008 eV of this program's on average (1.0% of their mean size), and 0.04 eV at worst."], "search": "The learned potential PET-MAD relaxed 56 starts, and then 32 changes to the lowest. Another learned potential relaxed the lowest again. DFT relaxed 4 of the proposed structures.", "reaction": "Cl(g) → Cl*", "its_energy_eV": {"covered": {"rev-vdW-DF2": -3.57, "r²SCAN+rVV10": -3.6, "optB88-vdW": -3.58, "RPBE": -3.12, "range": "0.48 eV, 14% of their mean size (0.03 eV without RPBE)", "signs": "agree"}, "clean": {"rev-vdW-DF2": -3.73, "r²SCAN+rVV10": -3.81, "optB88-vdW": -3.67, "RPBE": -3.22}}, "rise_from_the_clean_face_eV": {"rev-vdW-DF2": 0.16, "r²SCAN+rVV10": 0.21, "optB88-vdW": 0.09, "RPBE": 0.11, "range": "0.12 eV, 84% of their mean size (0.12 eV without RPBE)", "signs": "agree"}, "in_rev-vdW-DF2": {"bonded": "Cl to 1 Si", "bonded_on_the_clean_face": "Cl to 1 Nb and 1 Si", "bonds_to_the_slab_Å": {"Cl1–Si(s)": [2.12]}, "bader_charge_e": -0.74, "work_function_eV": {"the_layer_alone": 4.75, "with_it": 4.88}, "to_the_nearest_spectators_Å": ["Cl1–I(l) 3.79", "Cl1–I(l) 3.99", "Cl1–I(l) 4.54"], "structure_Å": "Cl1 0.00 0.00 2.04; Si(s) -0.38 0.51 0.01; I(l) -3.44 1.57 1.84; I(l) 3.83 -0.88 1.38; I(l) 0.64 -4.45 1.38"}, "run_times": ["a search for a fragment's layers with the learned potential PET-MAD (103 atoms): 1,825 s on 16 vCPUs (AMD EPYC).", "anneals by molecular dynamics, and relaxations with a learned potential, and not DFT (95 atoms): 102 s on one shared H100.", "relaxations with a learned potential, and not DFT, 2 runs (95 to 96 atoms): 1 to 2 s each on one shared H100.", "rev-vdW-DF2 relaxation of a slab in our DFT code, 9 runs (95 to 96 atoms): 86 to 135 s each on 16 vCPUs (AMD EPYC).", "rev-vdW-DF2 single point on a slab in our DFT code, with a search for lower electronic states, 4 runs (95 to 96 atoms): 28 to 353 s each on 16 vCPUs (AMD EPYC).", "a search for a fragment's poses with the learned potential PET-MAD (88 atoms): 86 s on 16 vCPUs (AMD EPYC).", "a search for a fragment's poses among spectators with the learned potential PET-MAD (96 atoms): 246 s on 16 vCPUs (AMD EPYC).", "r²SCAN+rVV10 single point on a slab in our DFT code, with a search for lower electronic states, 2 runs (95 to 96 atoms): 211 to 212 s each on 16 vCPUs (AMD EPYC).", "optB88-vdW single point on a slab in our DFT code, with a search for lower electronic states, 2 runs (95 to 96 atoms): 49 to 65 s each on 16 vCPUs (AMD EPYC).", "RPBE single point on a slab in our DFT code, with a search for lower electronic states, 2 runs (95 to 96 atoms): 45 to 62 s each on 16 vCPUs (AMD EPYC).", "rev-vdW-DF2 force constants of an adsorbate by finite differences in our DFT code (96 atoms): 123 s on 16 vCPUs (AMD EPYC)."]}